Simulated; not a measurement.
{"formula": "ZnWO4", "space_group": "P2/c", "property": "the optical frequencies, with the atoms that move in each", "method": {"name": "lattice dynamics at Γ, starting from the crystal as relaxed in r²SCAN", "program": "our DFT code", "run_in": "r²SCAN", "as_run": ["Our DFT code calculated the vibrations at Γ by perturbation theory in r²SCAN, for the relaxed crystal."], "in_general": "The harmonic frequencies at the zone centre of the primitive cell are calculated in the ground state's own method and magnetic order, for a metal or an insulator. They leave out the longitudinal shift, anharmonicity and the rest of the zone, so they can't show that a crystal is stable. Against 15 or more crystals' measurements, r²SCAN's and HSE06's highest frequency was typically 2 or 3% off, more if soft. Our DFT code gives the force constants, or VASP the forces on displaced atoms, from which our own scripts take them. The scripts impose the crystal's symmetry and the acoustic sum rule, and find the modes."}, "notes": ["Our DFT code calculated the vibrations at Γ by perturbation theory in r²SCAN, for the relaxed crystal."], "structure": {"cell": {"a": 4.675, "b": 5.725, "c": 4.912, "beta": 90.57}, "sites": [["Zn", "2e", 0, 0.1797, 0.25], ["W", "2f", 0.5, 0.683, 0.25], ["O", "4g", 0.2438, 0.124, 0.5969], ["O", "4g", 0.2832, 0.394, 0.0635]], "relaxed_in": "r²SCAN", "starting_structure": "a measured one from the Crystallography Open Database"}, "values": {"lowest_optical_vibration_at_Γ_in_cm⁻¹": 87, "highest_vibration_at_Γ_without_the_longitudinal_shift_in_cm⁻¹": 901}, "notes_on_the_results": {"notes": ["Optical vibrations at Γ in cm⁻¹, each with the element that has the largest share of its kinetic energy: 87 (77% W), 122 (60% Zn), 143 (51% Zn), 145 (74% Zn), 156 (79% Zn), 169 (73% Zn), 178 (76% Zn), 192 (73% O), 194 (53% W), 240 (84% O), 261 (86% O), 276 (40% W), 278 (64% O), 279 (98% O), 318 (98% O), 321 (94% O), 341 (89% O), 344 (98% O), 361 (92% O), 410 (98% O), 431 (100% O), 455 (98% O), 507 (98% O), 510 (96% O), 542 (100% O), 547 (90% O), 658 (96% O), 665 (97% O), 708 (97% O), 756 (89% O), 784 (91% O), 860 (99% O), 901 (97% O). In a polar crystal these are the transverse frequencies.", "Each element's frequency in cm⁻¹, if one of its atoms moved in every primitive cell, all in step, with the other atoms held, as a root mean square over sites and directions: Zn 171, W 253 and O 515. The root mean square of all the frequencies at Γ, with the three acoustic ones as zero, is 439 cm⁻¹."]}, "run_times": {"this_calculation": ["Our DFT code, r²SCAN DFPT Γ-point phonons with their ground state (12 atoms, 72 k-points): 85 s on 16 vCPUs (Intel Xeon)."]}}